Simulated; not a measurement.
{"title": "H* + H* → H₂(g), at neighbouring atoms of two dimers in one row (Ge–H and Ge–H) on Si(001)-2×1, with its top three layers of Ge", "sort": "recombinative desorption", "process": "epitaxy on Si from the vapour, or its doping, pretreatment or contamination", "equation": "H* + H* → H₂(g)", "surface": "Si(001)-2×1, with its top three layers of Ge: rows of dimers, eight to a cell. It is clean but for the reacting site. The site is neighbouring atoms of two dimers in one row (Ge and Ge), which each bear H. In the equation, * marks a group on the surface.", "series": [{"series": "recombinative desorption, as the top layers change (reaction: H* + H* → H₂(g); crystal: Si; face: (001)-2×1; cover of the other sites: none; site: neighbouring atoms of two dimers in one row)", "what_changes": "the top layers", "here": "with its top three layers of Ge, at neighbouring atoms of two dimers in one row (Ge–H and Ge–H)"}, {"series": "recombinative desorption, as the site changes (reaction: H* + H* → H₂(g); crystal: Si; face: (001)-2×1; cover of the other sites: none; top layers: with its top three layers of Ge)", "what_changes": "the site", "here": "at neighbouring atoms of two dimers in one row (Ge–H and Ge–H)"}, {"series": "recombinative desorption, as the reaction changes (crystal: Si; face: (001)-2×1; cover of the other sites: none; site: neighbouring atoms of two dimers in one row; top layers: with its top three layers of Ge)", "what_changes": "the reaction", "here": "H* + H* → H₂(g), at neighbouring atoms of two dimers in one row (Ge–H and Ge–H)"}, {"series": "recombinative desorption, as the cover of the other sites changes (reaction: H* + H* → H₂(g); crystal: Si; face: (001)-2×1; top layers: with its top three layers of Ge; at neighbouring atoms of two dimers in one row (Ge–H and Ge–H))", "what_changes": "the cover of the other sites", "here": "none"}], "method": {"slab": "The slab has 7 atomic layers, and was built at the bulk's r²SCAN+rVV10 lattice constants. Its lowest two layers are held, as is the underside's ending of H. The top's reconstruction and cover were chosen, and weren't tested against others. For this record DFT relaxed all but the 64 held atoms of the slab's 146 (Ge₄₈Si₆₄H₃₄), in a periodic cell of 15.37 by 15.37 Å at 90° (2.36 nm²) that is 25 Å high.", "dft": "Plane-wave PAW DFT in our DFT code, with a cutoff of 510 eV (around which the plane waves fade out), the single k-point (0.25, 0.25), Gaussian smearing of 0.02 eV and a dipole correction. Each gas is one molecule in a box, at the same cutoff. Structures were converged on r²SCAN+rVV10's own forces, to 0.03 eV/Å unless a doubt says otherwise, by our optimiser, in which a learned potential only chooses the next point. Each energy is then a single point with a search for lower electronic states, magnetic ones included. The values in HSE06-D3(BJ), rev-vdW-DF2 and RPBE are such single points on r²SCAN+rVV10's structures, and not those methods' own minima or saddles. RPBE has no dispersion term, so can put a state that dispersion binds, as it does a large adsorbed molecule, far too high.", "search": "Paths were searched with the potential PET-MAD (PET-MAD-S 1.6, learned from r²SCAN without spin), with D3(BJ) added. From 1 choice of reacting atoms it relaxed 95 poses with the bonds half made, tried to climb from 1 of them to saddles, and drove the bonds from 10 other starts, and found 11 paths, repeats included. One of the lowest paths was then tried in DFT. Each saddle has a negative curvature in DFT, and was followed down on both sides. A lower path, or another reaction altogether, may exist.", "zero_point_terms": "They are harmonic, from the vibrations of 9 atoms at and around the reacting bonds, with all the others held. Each is for r²SCAN+rVV10's own states, and needn't suit a method whose value is between others."}, "known_errors": ["This sort of step missed our check against measurements. Against 6 measured barriers to the desorption of H₂ from Si, Ge and diamond, and of HCl and HBr from Ge, with zero-point terms added and the lowest of our mechanisms for each, r²SCAN+rVV10 was off by 0.33 eV on average (15% of their mean size), and too high in 4. On the same structures the error was 0.34 eV (15%) in HSE06-D3(BJ), 0.43 eV (19%) in rev-vdW-DF2, 0.49 eV (21%) in RPBE. Of 8 differences over 0.3 eV between those cases, r²SCAN+rVV10 had the right sign in 8, and was off by 0.63 eV (39%) on average. Most of the references rest on desorption peaks with an assumed prefactor, and are uncertain by about 15%. The largest misses, on diamond, are each for one mechanism. ", "In 94 random steps of this kind, a second search with two to four times the tries found a path more than 0.1 eV lower, or one with no barrier, in 6, where barriers averaged 1.0 eV. Six slower ones hadn't ended, and neither search can find a mechanism that wasn't among its routes.", "On our structures, mostly of non-metals, VASP's single points repeated 133 of r²SCAN+rVV10's barriers to 0.008 eV on average (1% of their mean size), and 159 reaction energies to 0.012 eV (1%). A finer k-mesh moved such values by under 0.01 eV on average (under 1%), and by 0.17 eV at most.", "Energies are electronic ones, extrapolated to no smearing, with no zero-point, thermal or entropy terms and no spin–orbit coupling. They hold for this slab and coverage, and the slab's size wasn't varied for this case."], "doubts": ["Some of these results are doubtful; see the notes after them."], "reacting_bonds": {"site_and_mechanism": "the two groups join and leave", "bonds_to_form": ["H145–H146"], "bonds_to_break": ["Ge11–H145", "Ge15–H146"]}, "outcome": "One saddle was found on the path.", "values": [{"quantity": "barrier", "definition": "The energy of the saddle less that of the surface before the step. The path itself starts 0.23 eV above the latter, and no barrier between those two was calculated.", "eV": {"r²SCAN+rVV10": 1.86, "HSE06-D3(BJ)": 2.04, "rev-vdW-DF2": 1.16, "RPBE": 1.11}, "agreement": "The slab's 3 methods with dispersion span 0.88 eV, or 47% of r²SCAN+rVV10's value.", "zero_point_term_to_add_eV": {"r²SCAN+rVV10": -0.07}}, {"quantity": "reverse barrier", "definition": "The energy of the saddle less that of the path's end.", "eV": {"r²SCAN+rVV10": 0.7, "HSE06-D3(BJ)": 0.91, "rev-vdW-DF2": 0.42, "RPBE": 0.43}, "agreement": "The slab's 3 methods with dispersion span 0.49 eV, or 70% of r²SCAN+rVV10's value.", "zero_point_term_to_add_eV": {"r²SCAN+rVV10": 0.02}}, {"quantity": "reaction energy", "definition": "The energy of the products apart less that of the surface before the step. It's negative where the step releases energy. The surface after is the lowest of 3 relaxed forms.", "eV": {"r²SCAN+rVV10": 0.95, "HSE06-D3(BJ)": 0.91, "rev-vdW-DF2": 0.58, "RPBE": 0.41}, "agreement": "The slab's 3 methods with dispersion agree on the sign, and span 0.37 eV, or 39% of r²SCAN+rVV10's value. RPBE, without dispersion, has the same sign as r²SCAN+rVV10.", "zero_point_term_to_add_eV": {"r²SCAN+rVV10": -0.13}}, {"quantity": "reaction energy before anything leaves", "definition": "The energy of the path's end less that of the surface before the step.", "eV": null, "withheld_because": ["At the path's end three neighbouring dimers tilt alike, unlike those of the surface after the step."]}, {"quantity": "desorption energy of what leaves", "definition": "The energy of the products apart less that of the path's end. It includes the surface's relaxation afterwards, and no barrier to it was searched for.", "eV": null, "withheld_because": ["At the path's end three neighbouring dimers tilt alike, unlike those of the surface after the step."]}], "rate_constants": {"about": "log₁₀ of rates in s⁻¹ over one saddle at one site, by harmonic transition-state theory. Each takes its method's energies, and r²SCAN+rVV10's quantum vibrations of the atoms that the zero-point terms cover, with those under 50 cm⁻¹ raised to that. The spread is that of the methods with dispersion. It isn't the whole error, since tunnelling, other paths, anharmonic motion and the other atoms' entropy are left out. None is given where a barrier is too low for the theory, or from a molecule that the method binds by under 3kT. They haven't been checked against measurements, and aren't rates of growth or etching.", "tables": [{"of": "From the surface before the step over the saddle.", "rates": [{"celsius": 400, "log10_per_second": {"r²SCAN+rVV10": 0.4, "HSE06-D3(BJ)": -1.0, "rev-vdW-DF2": 5.6, "RPBE": 6.0}, "spread_in_decades": 6.6}, {"celsius": 600, "log10_per_second": {"r²SCAN+rVV10": 3.5, "HSE06-D3(BJ)": 2.5, "rev-vdW-DF2": 7.6, "RPBE": 7.8}, "spread_in_decades": 5.1}, {"celsius": 800, "log10_per_second": {"r²SCAN+rVV10": 5.5, "HSE06-D3(BJ)": 4.7, "rev-vdW-DF2": 8.8, "RPBE": 9.0}, "spread_in_decades": 4.1}, {"celsius": 1000, "log10_per_second": {"r²SCAN+rVV10": 6.9, "HSE06-D3(BJ)": 6.2, "rev-vdW-DF2": 9.7, "RPBE": 9.8}, "spread_in_decades": 3.5}]}]}, "notes": ["HSE06-D3(BJ)'s values are less sure, since the program warned of the saddle (gap may close)."], "states": {"about": "All of these are r²SCAN+rVV10's, unless a key names another method. An atom's number is its place in the cell, and a bonded neighbour is any atom within about 1.3 times the sum of the covalent radii, which at a saddle can be a mere contact. Energies count from the surface before the step, with any arriving gas far away. An imaginary wavenumber is from DFT's curvature along a direction that the optimiser's model gave, so its size is a lower limit. Stiff vibrations are the harmonic ones above 1300 cm⁻¹, of the atoms around the reacting bonds alone. Bader's charges are left out where their basins were doubtful, and on a slab with covalent bonds between like atoms, where their signs can mislead. Löwdin's are on another scale, and are too positive by the electrons that their orbitals miss, as their mean shows. A slab's gap and edges are those of the whole thin slab at its k-points, surface states and underside included, so they aren't the material's own. Those points omit Γ, so they can overstate even the slab's gap, and serve only to compare states. Where a molecule has no bound empty level, its LUMO is a state of its box. The dipole is the whole cell's, and is positive where its positive end is on top.", "in_order": [{"state": "the surface before the step", "is": "a minimum", "energy_eV": 0.0, "lengths_Å": {"H145–H146": 3.92, "Ge11–H145": 1.53, "Ge15–H146": 1.54}, "stiff_vibrations_per_cm": [2032, 2072], "bonded_neighbours_Å": {"Ge11": "H145 1.53, Ge23 2.41, Ge27 2.41, Ge12 2.48", "Ge15": "H146 1.54, Ge27 2.41, Ge31 2.42, Ge16 2.57", "H145": "Ge11 1.53", "H146": "Ge15 1.54"}, "loewdin_charges_e": {"Ge11": 0.1, "Ge15": 0.07, "H145": -0.01, "H146": -0.03, "mean of all atoms": 0.04}, "gap_eV": {"r²SCAN+rVV10": 0.77, "HSE06-D3(BJ)": 1.15}, "band_edges_from_the_vacuum_eV": {"r²SCAN+rVV10": {"highest_filled": -5.01, "lowest_empty": -4.23}, "HSE06-D3(BJ)": {"highest_filled": -5.13, "lowest_empty": -3.99}}, "dipole_e_Å": -0.06}, {"state": "the path's start", "is": "a minimum", "energy_eV": 0.23, "lengths_Å": {"H145–H146": 3.8, "Ge11–H145": 1.54, "Ge15–H146": 1.54}}, {"state": "the saddle", "is": "a saddle", "energy_eV": 1.86, "lengths_Å": {"H145–H146": 0.84, "Ge11–H145": 2.1, "Ge15–H146": 2.08}, "angles_deg": {"Ge11–H145–H146": 132, "Ge15–H146–H145": 130}, "imaginary_wavenumber_per_cm": 85, "stiff_vibrations_per_cm": [2630], "bonded_neighbours_Å": {"Ge11": "Ge27 2.46, Ge23 2.50, Ge12 2.57", "Ge15": "Ge27 2.44, Ge31 2.48, Ge16 2.52", "H145": "H146 0.84", "H146": "H145 0.84"}, "loewdin_charges_e": {"Ge11": 0.01, "Ge15": 0.08, "H145": 0.03, "H146": 0.01, "mean of all atoms": 0.04}, "gap_eV": {"r²SCAN+rVV10": 0.36, "HSE06-D3(BJ)": 0.58}, "dipole_e_Å": -0.15}, {"state": "the path's end", "is": "a minimum", "energy_eV": 1.16, "lengths_Å": {"H145–H146": 0.75, "Ge11–H145": 4.57, "Ge15–H146": 3.04}, "stiff_vibrations_per_cm": [4368], "bonded_neighbours_Å": {"Ge11": "Ge27 2.41, Ge23 2.41, Ge12 2.46", "Ge15": "Ge27 2.40, Ge31 2.41, Ge16 2.49", "H145": "H146 0.75", "H146": "H145 0.75"}, "loewdin_charges_e": {"Ge11": 0.23, "Ge15": 0.23, "H145": 0.04, "H146": 0.05, "mean of all atoms": 0.04}, "gap_eV": {"r²SCAN+rVV10": 0.76, "HSE06-D3(BJ)": 1.13}, "dipole_e_Å": -0.07}, {"state": "the surface after the step", "is": "a minimum", "bonded_neighbours_Å": {"Ge11": "Ge27 2.40, Ge23 2.40, Ge12 2.51", "Ge15": "Ge31 2.49, Ge27 2.49, Ge16 2.51"}, "loewdin_charges_e": {"Ge11": 0.22, "Ge15": -0.09, "mean of all atoms": 0.04}, "gap_eV": {"r²SCAN+rVV10": 0.84, "HSE06-D3(BJ)": 1.22}, "band_edges_from_the_vacuum_eV": {"r²SCAN+rVV10": {"highest_filled": -5.01, "lowest_empty": -4.18}, "HSE06-D3(BJ)": {"highest_filled": -5.13, "lowest_empty": -3.91}}, "dipole_e_Å": -0.07}, {"state": "the leaving gas", "is": "a molecule of H₂", "lengths_Å": {"H145–H146": 0.74}, "stiff_vibrations_per_cm": [4433], "bonded_neighbours_Å": {"H145": "H146 0.74", "H146": "H145 0.74"}, "loewdin_charges_e": {"H145": 0.04, "H146": 0.04, "mean of all atoms": 0.04}, "homo_lumo_gap_eV": {"r²SCAN+rVV10": 10.91, "HSE06-D3(BJ)": 11.49}}]}, "structures": {"about": "Positions in Å of the reacting groups and the atoms that hold them, with the vacuum along +z. The slab is periodic in its plane, so two bonded atoms may be printed a cell apart. The minima and saddles are r²SCAN+rVV10's.", "the path's start": "Ge11 8.53 7.70 15.30; Ge12 11.02 7.73 15.74; Ge15 8.49 11.51 15.28; Ge16 10.98 11.41 15.72; Ge23 7.78 5.83 13.89; Ge27 7.82 9.60 13.91; Ge31 7.79 13.47 13.97; H145 7.67 7.67 16.58; H146 7.68 11.48 16.59", "the saddle": "Ge11 8.53 7.82 15.37; Ge12 11.07 7.73 15.73; Ge15 8.57 11.42 15.13; Ge16 11.03 11.40 15.70; Ge23 7.81 5.91 13.93; Ge27 7.76 9.55 13.80; Ge31 7.78 13.48 14.00; H145 7.91 9.32 16.71; H146 7.94 10.17 16.67", "the path's end": "Ge11 8.88 7.68 14.82; Ge12 11.22 7.69 15.59; Ge15 8.77 11.59 14.81; Ge16 11.12 11.49 15.63; Ge23 7.74 5.76 13.93; Ge27 7.74 9.61 13.92; Ge31 7.76 13.60 13.96; H145 7.11 11.17 17.19; H146 7.18 11.89 17.38"}, "notes_on_the_results": {"doubts": ["A further relaxation, which began with an unpaired electron on each lone dangling bond, lowered the surface before the step by 0.23 eV in r²SCAN+rVV10, and the values use that form. The way to it wasn't calculated, and any other state with two such bonds may be too high by about as much.", "The products apart lie below the path's end, so the surface or the molecule has rearranged, and the desorption energy is no plain binding energy."]}, "run_times": ["relaxations with the learned potential PET-MAD and D3(BJ) (146 atoms): 52 s on 8 vCPUs (AMD EPYC).", "r²SCAN+rVV10 relaxation in our DFT code, with the learned potential PET-MAD choosing the steps, 8 runs (144 to 148 atoms): 72 to 680 s each on 16 vCPUs (AMD EPYC, Intel Xeon).", "r²SCAN+rVV10 single point in our DFT code, with a search for lower electronic states, 10 runs (144 to 146 atoms): 116 to 1,190 s each on 16 vCPUs (AMD EPYC, Intel Xeon).", "search for the step's paths with the learned potential PET-MAD and D3(BJ) (146 atoms): 464 s on 16 vCPUs (Intel Xeon).", "r²SCAN+rVV10 search for saddles and their ends in our DFT code, with the learned potential PET-MAD choosing the steps (146 atoms): 4,098 s on 16 vCPUs (Intel Xeon).", "r²SCAN+rVV10 relaxation of a molecule in our DFT code, with the learned potential PET-MAD choosing the steps (2 atoms): 22 s on 8 vCPUs (AMD EPYC).", "r²SCAN+rVV10 single point of a molecule in our DFT code, with a search for lower electronic states (2 atoms): 22 s on 8 vCPUs (AMD EPYC).", "rev-vdW-DF2 single point of a molecule in our DFT code, with a search for lower electronic states (2 atoms): 12 s on 8 vCPUs (Intel Xeon).", "RPBE single point of a molecule in our DFT code, with a search for lower electronic states (2 atoms): 6 s on 8 vCPUs (Intel Xeon).", "HSE06-D3(BJ) single point of a molecule in our DFT code, with a search for lower electronic states (2 atoms): 11 s on 8 vCPUs (Intel Xeon).", "rev-vdW-DF2 single point in our DFT code, with a search for lower electronic states (146 atoms): 192 s on 16 vCPUs (Intel Xeon).", "RPBE single point in our DFT code, with a search for lower electronic states (146 atoms): 280 s on 16 vCPUs (Intel Xeon).", "HSE06-D3(BJ) single point in our DFT code, with a search for lower electronic states (146 atoms): 26 s on one H100.", "rev-vdW-DF2 single points on 3 structures in our DFT code, with a search for lower electronic states (146 atoms): 302 s on 16 vCPUs (AMD EPYC).", "RPBE single points on 3 structures in our DFT code, with a search for lower electronic states (146 atoms): 1,081 s on 16 vCPUs (Intel Xeon).", "HSE06-D3(BJ) single points on 3 structures in our DFT code, with a search for lower electronic states (146 atoms): 82 s on one H100.", "r²SCAN+rVV10 force constants by finite differences in our DFT code, 4 runs (144 to 146 atoms): 861 to 1,590 s each on 16 vCPUs (AMD EPYC, Intel Xeon).", "r²SCAN+rVV10 force constants by finite differences in our DFT code (2 atoms): 27 s on 8 vCPUs (Intel Xeon)."]}